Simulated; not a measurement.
{"formula": "La2ZrS5", "space_group": "Pnma", "property": "an insulator's optical gap, which is its quasiparticle gap less the exciton's binding", "method": {"name": "G₀W₀ with the Wannier–Mott model, starting from the crystal as relaxed in r²SCAN", "program": "dft", "as_run": ["Optical gap by G₀W₀, with the Wannier–Mott model in place of the Bethe–Salpeter equation, in the DFT code, from r²SCAN's states on its structure from r²SCAN. Spin–orbit coupling, phonons and the ions' screening are left out. G₀W₀'s gap includes the effect of the self-energy's off-diagonal terms."], "by_quantity": ["optical gap: G₀W₀ and the Wannier–Mott model, for the lowest exciton, which may be dark or indirect; with the binding by the Wannier–Mott model"], "in_general": "The lowest singlet exciton's binding energy is taken off G₀W₀'s gap from r²SCAN. Spin–orbit coupling, phonons and the ions' screening are left out. The result missed 45 measured optical gaps above 3 eV by 0.4 eV on average, against HSE06's 0.8. It averaged 0.3 eV too low above 5 eV. Those tests extrapolated the basis, where this calculation takes the DFT code's correction for it, and their errors needn't hold where compact d or f levels form a band edge. None of these tests had the self-energy's off-diagonal terms. The DFT code calculates the quasiparticle levels and solves the equation. Our own scripts extrapolate both in k-points, apply the DFT code's correction for the incomplete basis and the effect of its off-diagonal terms, subtract the binding from the gap, and use the Wannier–Mott formula for an exciton that is too wide.", "caveats": ["No parameter was fitted to measurement, but r²SCAN is G₀W₀'s usual start here because it came nearest to measured gaps in tests, which may have included this crystal."]}, "caution": "Some of these results are doubtful; see the notes after them.", "values": {"optical_gap_by_G₀W₀_and_the_Wannier–Mott_model_in_eV": "2.06 (with the binding by the Wannier–Mott model)", "energy_of_the_lowest_direct_exciton_by_G₀W₀_and_the_Wannier–Mott_model_in_eV": 2.06, "excess_of_the_least_direct_gap_over_the_band_gap_by_G₀W₀_before_the_exciton_in_eV": 0, "binding_energy_of_the_exciton_that_the_optical_gap_counts_in_eV": "0.06 (by the Wannier–Mott model)", "band_gap_by_G₀W₀_before_the_exciton_in_eV": 2.12, "is_found_to_have_a_dark_or_weak_lowest_exciton_with_no_bright_line_within_0.4_eV_(counted_as_no_if_its_brightness_isn't_calculated)": false}, "structure": {"cell": {"a": 11.599, "b": 8.224, "c": 7.445}, "sites": [["La", "8d", 0.1724, 0.0013, 0.0529], ["Zr", "4c", 0.0093, 0.25, 0.5729], ["S", "4c", 0.0046, 0.25, 0.9417], ["S", "4c", 0.19, 0.25, 0.3576], ["S", "4c", 0.2932, 0.25, 0.8368], ["S", "8d", 0.0762, 0.5339, 0.6739]], "relaxed_in": "r²SCAN", "starting_structure": "a measured one from the Crystallography Open Database"}, "notes_on_the_results": {"notes": ["Optical gap by G₀W₀, with the Wannier–Mott model in place of the Bethe–Salpeter equation, in the DFT code, from r²SCAN's states on its structure from r²SCAN. Spin–orbit coupling, phonons and the ions' screening are left out. G₀W₀'s gap includes the effect of the self-energy's off-diagonal terms.", "Band gap by G₀W₀: 2.12 eV, direct, at Γ. The band gap includes +0.12 eV from the DFT code's correction for its incomplete basis, and −0.11 eV from the self-energy's off-diagonal terms, which let the bands mix. The exciton's binding energy is calculated without either.", "The exciton is too wide for the equation's k-meshes, so its binding there isn't settled. The Wannier–Mott model stands in, with r²SCAN's masses and an electronic permittivity of 8.21 by perturbation theory. It gives a binding energy of 0.06 eV. The exciton's brightness isn't calculated.", "Optical gap: 2.06 eV, with a numerical error of about 0.25 eV. That error's share from the basis isn't measured for this crystal, but is taken as 40% of G₀W₀'s correction for it, and at least 0.25 eV.", "r²SCAN can mix the empty f levels of La with the d levels, which the off-diagonal terms can undo. Any remark on the bands' order is for the states before they mix.", "The compact f levels of La converge very slowly with the basis in GW, so where they form a band edge, the gap rests on the DFT code's correction for that basis, and may be off by a few tenths of an eV.", "The self-energy's off-diagonal terms, which G₀W₀ usually leaves out, are included here. They change its band gap by −0.11 eV, and that figure may be off by an amount that isn't measured for this crystal."], "on_the_method": {"caveats": ["The exciton is too wide for the equation's k-meshes, so its binding there isn't settled. The Wannier–Mott model stands in, with r²SCAN's masses and an electronic permittivity of 8.21 by perturbation theory. It gives a binding energy of 0.06 eV.", "The compact f levels of La converge very slowly with the basis in GW, so where they form a band edge, the gap rests on the DFT code's correction for that basis, and may be off by a few tenths of an eV.", "The self-energy's off-diagonal terms, which G₀W₀ usually leaves out, are included here. They change its band gap by −0.11 eV, and that figure may be off by an amount that isn't measured for this crystal."], "uncertainty_of_the_calculation": {"optical gap": "0.25 eV"}}}, "run_times": {"this_calculation": ["G₀W₀@r²SCAN quasiparticle energies with their ground state, 2 runs (32 atoms, 1,741 bands, 100 eV screening cutoff): 56 s (4 k-points) and 98 s (8 k-points) on 16 vCPUs (AMD EPYC).", "G₀W₀@r²SCAN quasiparticle energies without the basis correction, with their ground state (32 atoms, 8 k-points, 1,741 bands, 100 eV screening cutoff): 4.7 min on 16 vCPUs (Intel Xeon).", "G₀W₀@r²SCAN quasiparticle energies with the basis correction, with their ground state (32 atoms, 8 k-points, 1,082 bands, 101 eV screening cutoff): 4.6 min on 16 vCPUs (Intel Xeon).", "G₀W₀@r²SCAN quasiparticle energies with the basis correction and off-diagonal terms, with their ground state (32 atoms, 8 k-points, 1,322 bands, 101 eV screening cutoff): 4.7 min on 16 vCPUs (Intel Xeon).", "r²SCAN single point with band energies (32 atoms, 18 k-points, bands at 1 k-point): 21 s on 4 vCPUs (AMD EPYC).", "r²SCAN single point with band energies, 2 runs (32 atoms, 72 k-points): 38 s (bands at 10 k-points) and 63 s (bands at 53 k-points) on 16 vCPUs.", "r²SCAN DFPT permittivity and Born charges with their ground state (32 atoms, 72 k-points, 288-point k-mesh for the field's response in a reduced basis): 9.2 min on 16 vCPUs (AMD EPYC).", "BSE@r²SCAN singlet and triplet excitons with their ground state and RPA screening, 4 runs (32 atoms, 8 valence and 9 conduction bands, 570 empty bands in the screening, 50 eV screening cutoff): from 98 s (8 k-points) to 8.4 min (36 k-points) on 16 vCPUs (AMD EPYC), summing to 17 min.", "Together these used 12 vCPU-hours."]}}